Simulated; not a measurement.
{"formula": "Ca4Al6O12(SO4)", "space_group": "I-43m", "property": "orbital make-up of the electronic states", "method": {"name": "r²SCAN, with Löwdin's projections of the states", "program": "our DFT code", "known_error": "In our tests on 61 crystals, our DFT code and VASP agreed within 0.05 eV on a centre and 1 point on a share nine times in ten, but another choice of orbitals often changes a share by 10 to 60% of itself, and typically moves a centre by 0.1 eV, or by 0.3 for an early metal's d and 0.7 for a metal's p."}, "notes": ["Our DFT code projects the states on free atoms' orbitals, made orthogonal by Löwdin's method, and our own script averages over energy, so counts and shares are approximate.", "A shell's centre is the mean energy of the middle 80% of its filled states, over all its element's atoms, and its marks are the means around their 10% and 90% points. Its count includes its share of the bonds, so a formally empty shell has one too.", "What a shell has below the lowest energy that is counted, as in the 2s bands of N, O and F, is left out, so its count can be short.", "Energies are from the valence-band top, and states are counted down to −12 eV. A shell may have gaps between its marks, so its centre is a mean and needn't be a level. Weight in a distant band can pull a mark far out, and the centre too.", "The shares of the highest filled and the lowest empty state are means over any states that are degenerate with them. Those within 0.3 eV can differ, since a flatter band nearby can outweigh that state.", "The empty d shell of Ca is projected on for the shares, and not for the counts.", "The d shell of Ca is wide enough to take in part of the neighbours' states, so its weight in the filled states can be too high.", "The remaining notes are on the crystal's structure and ground state.", "The gap in r²SCAN is typically 20 to 30% too narrow, by our tests."], "caution": "Some of these results are doubtful; see the notes after them.", "structure": {"cell": {"a": 9.328}, "sites": [["Ca", "8c", 0.2356, 0.2356, 0.2356], ["Al", "12d", 0.25, 0.5, 0], ["S", "2a", 0, 0, 0], ["O", "8c", 0.0918, 0.0918, 0.0918], ["O", "24g", 0.157, 0.157, 0.5372]], "relaxed_in": "r²SCAN", "starting_structure": "a calculated one from the Alexandria database"}, "values": {"filled_shells": {"Al 3p": {"electrons_per_atom": 0.7, "centre_eV": -2.89, "lower_mark_eV": -4.1, "upper_mark_eV": -1.3}, "S 3p": {"electrons_per_atom": 1.2, "centre_eV": -6.02, "lower_mark_eV": -6.1, "upper_mark_eV": -3.8}, "O 2p": {"electrons_per_atom": 5.2, "centre_eV": -2.07, "lower_mark_eV": -4.9, "upper_mark_eV": -0.4}}, "shares_within_0.3_eV_of_the_valence_band_top_percent": {"O 2p": 98, "Ca 3d": 1, "the rest": 1}, "shares_within_0.3_eV_of_the_conduction_band_bottom_percent": {"Ca 3d": 3, "O 2p": 2, "Al 3p": 2, "the rest": 93}, "shares_of_the_highest_filled_state_percent": {"O 2p": 98, "the rest": 2}, "shares_of_the_lowest_empty_state_percent": {"Ca 3d": 3, "the rest": 97}}, "ground_state": {"method": "r²SCAN", "program": "our DFT code", "energy_above_hull_meV_per_atom": 53, "magnetic_order": "none"}, "notes_on_the_results": {"notes": ["The rest of the states lies in shells that aren't named, such as most elements' outer s, or in no orbital, as between the atoms. At the conduction-band bottom it is so large that the named shells are a poor description. Most metals' empty p shells aren't projected on, so their neighbours' counts and shares take in part of that weight.", "The remaining notes are on the crystal's structure and ground state.", "Another structure of this formula, one from the Materials Project in space group Aem2, lies 43 meV per atom below the crystal."]}, "run_times": {"this_property": ["Our DFT code, r²SCAN single point with density of states, 2 runs (27 atoms, 4×4×4 k-mesh, 9×9×9 k-mesh for the density of states): 31 to 32 s each on 16 vCPUs (AMD EPYC).", "Of these, the runs added for the analysis of the shells (methods run: r²SCAN) used 8.3 vCPU-minutes.", "Of these, the runs added for the analysis of the band edges (methods run: r²SCAN) used 8.5 vCPU-minutes.", "A calculation may also rest on runs that weren't added for it."]}}